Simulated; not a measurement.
{"material": "amorphous Zr₆₁Si₃₉", "nominal_atomic_percent": {"Si": 39.0, "Zr": 61.0}, "how_its_cells_were_made": "The learned potential PET-MAD-S 1.6 cooled 6 melts of about 100 atoms (starting temperature 2300 to 2700 K) at 26 to 30 K/ps, with its pressure corrected to DFT's, to 45% of their starting temperature, and then to 300 K in a few ps. VASP, in r²SCAN at one k-point, without spin, then relaxed each glass's atoms and volume at 0 K. So fast a quench leaves more disorder than a real glass has, and the composition may really crystallise or unmix.", "cell": "Number 2 of 6. One cell's values scatter about the glass's.", "atoms_in_the_cell": {"Si": 39, "Zr": 61}, "structure": {"method": "A learned potential's quench, relaxed in r²SCAN by VASP.", "cubic_cell_side_angstrom": 12.49, "positions_angstrom": {"Si": [[3.07, 4.42, 1.94], [8.96, 0.23, 6.67], [4.12, 9.42, 5.96], [1.21, 4.7, 10.79], [12.33, 2.11, 7.75], [10.13, 7.06, 8.97], [6.57, 7.93, 10.9], [11.56, 3.48, 5.68], [5.01, 5.13, 0.75], [3.34, 8.25, 10.48], [8.02, 6.02, 3.66], [0.88, 11.63, 10.02], [7.22, 4.52, 6.3], [9.84, 1.84, 10.58], [12.27, 10.34, 6.8], [9.43, 10.73, 11.08], [7.4, 5.73, 11.52], [9.0, 1.95, 2.51], [2.71, 0.99, 10.03], [11.31, 9.46, 12.23], [6.71, 10.07, 1.72], [5.86, 2.51, 0.8], [5.94, 11.33, 9.05], [1.33, 0.11, 4.32], [2.15, 9.13, 1.8], [4.83, 3.24, 9.66], [6.44, 11.43, 3.7], [0.68, 7.26, 4.18], [7.46, 8.37, 6.84], [9.4, 7.47, 2.08], [0.6, 1.74, 0.76], [1.68, 4.93, 6.75], [10.59, 5.7, 0.69], [4.01, 11.12, 7.5], [4.71, 6.46, 7.82], [4.38, 2.29, 4.96], [2.79, 11.41, 2.58], [6.81, 3.06, 8.26], [10.43, 0.25, 1.77]], "Zr": [[12.31, 7.53, 6.76], [4.03, 12.16, 4.91], [9.02, 3.45, 4.6], [7.33, 3.13, 10.87], [3.31, 6.91, 2.88], [9.64, 10.03, 6.58], [2.89, 7.13, 5.85], [9.4, 10.15, 1.44], [9.93, 4.72, 10.69], [10.96, 12.39, 8.69], [12.14, 6.92, 11.02], [10.55, 2.83, 0.53], [10.96, 9.08, 4.14], [9.25, 7.78, 11.66], [11.97, 2.19, 3.29], [10.91, 5.62, 3.56], [4.63, 9.46, 3.38], [7.34, 6.07, 8.67], [4.79, 5.84, 10.48], [9.63, 2.78, 7.88], [7.94, 0.44, 9.2], [11.48, 0.39, 5.69], [3.26, 3.08, 12.0], [1.43, 4.7, 4.11], [1.6, 12.43, 7.48], [1.95, 9.38, 8.19], [0.06, 11.11, 2.12], [5.18, 8.79, 8.57], [3.56, 10.97, 10.17], [6.57, 7.34, 1.38], [5.35, 0.82, 11.05], [2.15, 6.48, 8.91], [1.57, 9.84, 4.65], [11.4, 9.51, 9.45], [8.24, 9.44, 9.08], [2.56, 6.52, 12.44], [6.45, 1.59, 3.25], [2.79, 1.83, 2.63], [9.03, 12.02, 4.02], [0.16, 2.13, 10.51], [1.32, 9.48, 11.66], [2.29, 3.26, 8.76], [0.54, 4.49, 1.0], [8.17, 0.66, 0.22], [5.9, 6.92, 5.33], [6.86, 1.78, 5.97], [4.65, 1.14, 7.9], [1.8, 2.37, 5.78], [11.93, 4.87, 8.35], [12.29, 7.75, 1.64], [5.45, 4.44, 3.56], [5.06, 12.31, 1.43], [4.39, 9.33, 0.23], [4.47, 4.18, 6.89], [6.63, 10.97, 6.39], [11.49, 12.21, 11.89], [7.92, 8.92, 4.09], [7.99, 4.38, 1.38], [9.31, 6.4, 6.27], [6.84, 10.5, 11.54], [2.23, 12.3, 12.47]]}}, "density": {"method": "The volume that VASP's r²SCAN gave after the learned potential's quench.", "known_error": "Against 31 measured amorphous metals it was 3% high on average, and its root-mean-square error in a change was 9%.", "g_per_cm3": 5.68}, "resistivity": {"method": "Calculated by the Kubo–Greenwood formula, in r²SCAN without spin, by our plane-wave PAW DFT code, at 500 eV on a shifted 3×3×3 mesh. The formula's delta function is broadened to a half-width of 0.1 eV at 1/e of its height. The conductivity is averaged over the axes. The structure is VASP's relaxed one, with no thermal motion, so the temperature enters only by the Fermi function. Spin–orbit coupling, localisation beyond the cell, and a real sample's impurities, voids and surfaces are left out.", "known_error": "It narrowly missed our bar on 93 measured amorphous metals with under 40% of Mn, Fe and Co. It was about 10% low on average, and the root-mean-square error of the logarithm was 26% (32% among films), against 53% for one constant. By a split made afterwards, the 71 that are based on transition metals give 21% against 28%, with 83% of clearly different pairs in the right order, where our bar is 85%. All ten that measure over 300 µΩ cm came out at 0.4 to 0.7 of that. Only one of the 93 held nitrogen, and none was a boride or phosphide of an early transition metal.", "at_300_k_microohm_cm": 208.0, "at_other_broadenings_microohm_cm": {"0.05 eV": 205.0, "0.2 eV": 206.0, "0.4 eV": 204.0}, "notes_on_the_results": {"cautions": ["The ten checked alloys that were calculated at over 200 µΩ cm came out at 0.5 to 1.4 of their measured values, and mostly too low."]}}, "density_of_states": {"method": "Our sums over the same levels, in r²SCAN without spin, by our plane-wave PAW DFT code, each broadened by exp(−x²/s²) with s = 0.15 eV, and counting both spins.", "known_error": "It wasn't checked against measurements. A measured Sommerfeld coefficient is larger than the bare one, by the electrons' coupling to vibrations and spins.", "at_the_fermi_level_per_ev_and_atom": 0.65}, "run_times": ["r²SCAN ground state and Kubo–Greenwood sums in our DFT code (100 atoms): 206 s on 16 vCPUs (AMD EPYC)."]}